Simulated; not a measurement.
{"formula": "Cu2CdSiSe2S2", "space_group": "C2", "property": "point defect", "of": {"defect": "Mg on Cu's site"}, "method": {"name": "r²SCAN supercell at one k-point, searched from several starting structures in PBEsol, corrected for its size, and set against HSE06's band edges", "program": "VASP 6.6.1, with our DFT code for the band edges and the permittivity, and pydefect 0.10.1 for the correction"}, "notes": ["Charges from +1 to −1 were calculated, in a supercell of 48 atoms whose images lie 10.3 Å apart. There, at one mean-value k-point, away from Γ, VASP relaxed eleven defect structures with PBEsol, and then, with r²SCAN, the best at each charge that the defect held. A relaxation stops, often at its first step in the second functional, once it is predicted to gain under 4 meV more in the first or 8 meV in the second, and that gain is counted. One that runs out of steps may have up to 50 meV left. The size correction (after Kumagai and Oba) uses a static permittivity of 9.6 to 10.7 by axis.", "Only the nearest neighbours are listed, so longer bonds may be left out.", "The remaining notes are on the crystal's structure and ground state.", "r²SCAN puts Cu's and Ag's filled d levels too high, so such a compound's gap is typically 0.6 to 1.1 eV too narrow, and can close."], "values": {"host_band_gap_eV": 1.86, "stable_charges": [1, 0], "transition_levels": [{"charges": "+1/0", "above_valence_band_eV": 1.84, "below_conduction_band_eV": 0.02, "kind": "shallow donor"}], "formation_energy_with_fermi_level_at_valence_band_top_eV": {"+1": -0.12, "0": 1.73, "-1": 4.35}, "formation_energy_with_fermi_level_in_mid_gap_eV": 0.82, "growth_for_these_energies": {"favours_the_defect": "most", "chemical_potentials_from_elements_at_0_K_eV": {"Mg": -2.49, "Cu": -0.01}, "in_equilibrium_with": ["the phases into which the crystal would decompose, in its place", "solid CdSe from the Materials Project", "solid Cu₄Si from our own calculations", "solid Cd₄SiSe₆ from the Materials Project", "solid Cu₅Si₂S₇ (structure by analogy)", "solid Cu₂CdSiSe₄ from the Materials Project", "solid Mg₂SiS₄ from the Materials Project"]}}, "structure": {"cell": {"a": 11.878, "b": 5.59, "c": 5.598, "beta": 117.18}, "sites": [["Cu", "4c", 0.2504, 0, 0.2791], ["Cd", "2a", 0, 0.4972, 0], ["Si", "2b", 0, 0.018, 0.5], ["Se", "4c", 0.1342, 0.7866, 0.8546], ["S", "4c", 0.1269, 0.2277, 0.4059]], "relaxed_in": "r²SCAN", "starting_structure": "a calculated one from the Open Quantum Materials Database"}, "ground_state": {"method": "r²SCAN", "program": "our DFT code", "energy_above_hull_meV_per_atom": 12, "magnetic_order": "none"}, "notes_on_the_results": {"notes": ["Aligned by the mean electrostatic potential, HSE06's valence-band top lies 0.65 eV below r²SCAN's, and its conduction-band bottom 0.13 eV above r²SCAN's, whose gap is 1.08 eV with the supercell's settings. Unless it is said below, a deep level stays put while those edges move, so its depth changes by that edge's shift.", "The level (+1/0) is shallow: no deeper state of its electron was found by a search that began in PBEsol, and a hydrogen-like model with a calculated band mass of 0.18 free-electron masses binds it by roughly 0.023 eV. No negative state was found to be stable in the gap (though the crossing (+1/−1) lies only 0.37 eV inside the conduction band).", "At a charge of +1, it has 2 S at 2.42 Å and 2 Se at 2.52 Å, where Cu had 2 S at 2.28 Å and 2 Se at 2.44 Å.", "At a charge of −1 it or the atoms near it can rearrange, but the best such structure that was found misses being stable by 0.76 eV where it comes nearest: it has 2 S at 2.41 to 2.48 Å, 2 Se at 2.56 Å and 1 Si at 2.81 Å, where Cu had 2 S at 2.28 Å and 2 Se at 2.44 Å, and one Si atom has moved 1.3 Å towards the defect's site.", "These energies put the crystal 12 meV per atom above its competing phases of other formulas, which is within the functional's error, so it is taken as level with them, which narrows the chemical potentials' range or fixes them.", "At a charge of −1 the extra electrons spread widely from each of the search's usual starting structures that settled in PBEsol, whose conduction band lies too low. So four distorted starting structures were relaxed again at a k-point where that band lies 0.46 eV higher. The lowest structure that kept those electrons localised was relaxed in r²SCAN at the usual k-point, and kept them there too.", "With the Fermi level less than 0.12 eV above the valence-band top its energy is below zero, so it would form until it had pushed the Fermi level back."], "on_the_method": {"known_error": "Twenty donors' levels were 0.15 eV from measured ones on average, but the seven deeper than 0.1 eV were 0.4 off and the worst 1.4; formation energies were 0.5 eV off for Schottky and Frenkel pairs, nearly all in halides, and a like calculation of neutral oxygen vacancies was 0.8 eV off."}}, "run_times": {"this_property": ["Our DFT code, r²SCAN single point (8 atoms, 60 k-points): 9 s on 4 vCPUs (Intel Xeon 6975P-C).", "Our DFT code, HSE06 single point with band energies (8 atoms, 5×5×5 k-mesh, bands at 2 k-points): 2.1 min on 16 vCPUs (AMD EPYC).", "Our DFT code, r²SCAN single point with band energies (8 atoms, 128 k-points, bands at 4 k-points): 16 s on 4 vCPUs (AMD EPYC).", "Our DFT code, r²SCAN DFPT Γ-point phonons, permittivity and Born charges with their ground state (8 atoms, 128 k-points, 363-point k-mesh for the density and further k-points of its own for the field's response): 6.0 min on 4 vCPUs (Intel Xeon 6975P-C).", "pydefect, finite-size charge corrections, 13 runs: 1 to 4 s each on 4 vCPUs (AMD EPYC), summing to 31 s.", "Its runs, timed or not, include those on the perfect crystal, and any on an element, but not those behind its hull of competing phases."]}}